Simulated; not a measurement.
{"property": "capture of carriers at a defect's level", "host": "Hf₀.₅Zr₀.₅O₂ in hafnia's polar orthorhombic form, with Hf and Zr in alternate (001) planes", "formula": "HfZrO4", "space_group": "Pc", "defect": "N on a site of O next to W on a site of Hf", "symbol": "N_O–W_Hf", "level": "(0/-1)", "lies_on": "site 3 of O's 4 kinds (2 Hf and 2 Zr at a mean 2.19 Å in the crystal)", "method": "Every value is calculated by DFT, and not measured, in our plane-wave PAW DFT code. Each is under its method's name: the screened hybrid HSE06; DD-r²SCAN, which is r²SCAN with a share of 1/ε∞ = 0.205 of unscreened exact exchange; the middle-range hybrid HISS; or plain r²SCAN, whose gap is too narrow. The cell has 144 sites, on r²SCAN's lattice, with one mean-value k-point and smooth cutoffs centred on 510 eV (HSE06 and HISS) and 540 eV (DD-r²SCAN and r²SCAN). Each charge's start came from a search of many sites, shapes and spins in r²SCAN and HSE06, on an earlier build. HSE06 relaxed those starts. To find two states that a downhill path joins, one charge's structure is then given the other charge and relaxed. Each method relaxed both states at those spins, and followed each along the line through the minima, with closed shells kept unpolarised. Lower electronic states were searched for at both minima's structures, and not at the other points. The points take a looser SCF tolerance than the default, which moved a test's energy by under 0.2 meV. Where the carrier leaves its orbital on the defect, the difference of the two curves is extended as a straight line. Levels have Kumagai and Oba's correction (Phys. Rev. B 89, 195205), and count from that method's own band edges. The ions beyond the cell are added, as a second vibration that a point charge displaces, to the relaxation energies, Huang–Rhys factors, light, barriers and cross-sections. Cross-sections follow Alkauskas, Yan and Van de Walle (Phys. Rev. B 90, 075202), on each method's anharmonic curves. All take HSE06's electron–phonon coupling with the bands within 26 meV of the edge, uncorrected for the cell's charge, and a point charge's Sommerfeld factor at HSE06's harmonic mean mass. That analysis is by our own code. There is no spin–orbit coupling, dispersion term, vibrational entropy or narrowing of the gap by vibrations.", "lab_check": {"result": "This kind missed most of the marks that were set before it was compared with measurements. Only its levels passed. The figures are HSE06's, mostly for Si, Ge and GaN, and no gate oxide or silicon nitride was checked.", "levels": "Passed in HSE06 and DD-r²SCAN, and missed in the other two. 55 of 57 were found, and missed by 0.13 eV on average (10% of the gap), and by up to 0.67. DD-r²SCAN's missed by 0.13, HISS's by 0.18 and r²SCAN's by 0.28. Differences within a host missed by 0.14 eV, which is 90% of their mean size, though those over 0.2 eV had the right sign in 93% of pairs. The only three in oxides (Ga₂O₃ and ZnO) were all about 0.4 eV too shallow (34 to 71% of their depth). HSE06's gaps of GaN and AlN are 8% too narrow, and the other hybrids' 5 to 16% too wide. Oxides' gaps may be further off.", "relaxation_energies": "Missed. 20 were too large by 0.17 eV on average (53% of the measured mean), as an offset and not a factor, and the other hybrids' were larger still. In GaN about 0.07 eV of that comes from how the measured ones are defined. Changes within a host were good to 28%, and those over 0.1 eV had the right sign in 96% of pairs. Ten phonon energies were 37% too low, largely as they leave out the ions beyond the cell.", "light": "Missed. All 16 energies were too low, by 0.45 eV on average (17%; DD-r²SCAN's missed by 12% and HISS's by 11%) and by up to 1.3 in ZnO, though changes over 0.2 eV within a host all had the right sign. Ten widths in GaN were within 11% on average, but their order was unreliable.", "cross_sections": "Missed badly. 30 of 44 got a value. The 16 that release under three times their relaxation energy were off by a median factor of 10, and by up to 10⁵. The other 14 were off by a median factor of about 6,000, and by up to 10¹⁰ or more, nearly all too low, as were all 7 at attractive centres.", "barriers": "Missed. The cross-sections' own had a value for only 11, which missed by 0.02 eV on average, or as much as their size. Of the 16 classical barriers on the curves, 8 were under 0.1 eV, and the rest were 0.12 to 2.3 eV. So a high barrier or a small cross-section here doesn't show that the real capture is slow."}, "known_error": "A random sample, of 69 levels of 25 defects, was repeated in HSE06 in a cell about twice as large, at one k-point. In gaps over 2 eV the levels moved by 0.3% of the gap on average, the relaxation energies by 1.5% of their mean and the barriers by 5% of theirs. In narrower gaps those were 1.3%, 7% and 27%, the last mostly in a few cases. Cross-sections typically moved under twofold, but at worst by over 10⁵ (in Ge). By the later, fuller set of those repeats, about one in nine distances between the minima, and one in seven Huang–Rhys factors, moved by 10% or more. Searching 26 crossings in all coordinates changed their barriers by about 20% of their mean, and lowered 5 by over 0.1 eV. In a small cell, VASP's HSE06 repeated 172 sums of the two relaxation energies to 0.3% of their mean in the wider gaps, and to 0.5% in the narrower. In one more it ended in another electronic state, and was 55% higher. A barrier that rests on an extended curve is rough. Searching 61 defects again, with three times the random moves, found a lower state at 7 of their 183 stable charges (4%).", "definitions": "Q is the mass-weighted distance along the straight line from the higher charge's minimum (x = 0) to the lower's (x = 1). A charge's relaxation energy is its energy at the other's structure above its own minimum. Its phonon energy is from the cell's curvature along Q about that minimum, and its Huang–Rhys factor counts the phonons in its relaxation. A barrier on the curves is the least classical energy at which the two states meet, with the carrier at its band's edge. Tunnelling or a crossing off the line can make a real activation energy far lower, and a repulsive centre's field adds to it. Marcus's is (released − λ)²/4λ, for the mean relaxation energy λ, where the two are within twofold. A capture is inverted if it releases more than the final charge's relaxation energy. Light's energies are vertical ones, between the level and that band's edge. They're given where they lie in the gap and both charges keep the carrier on the defect, and don't show that it glows. A width is at half height, for a Gaussian. It takes one vibration along the line for all those in the cell, and so is narrower than they would give wherever soft and stiff ones both take part. A cross-section is for direct capture by many phonons alone, into one final structure, and is the coefficient over √(3kT/m), with the density-of-states mass. It leaves out capture through excited or hydrogen-like states, other vibrations, Auger capture and light, so a real one can be far larger. The carrier is taken to be in its band, though many oxides trap holes by themselves. A host's atom between the sites, with an empty site beside it, has sometimes just swung aside by about 1 Å, with its bonds whole. A small v is a vacancy.", "notes_with_values_in_HSE06_unless_they_name_another_method": ["In this host HSE06 traps a hole with no defect, about 0.35 eV from its band's edge. So a defect binds one only by as much as its level is deeper than that.", "Some of these results are doubtful; see the notes after them."], "band_gap_eV": {"HSE06": 5.62, "DD-r²SCAN": 6.33, "HISS": 6.49, "r²SCAN": 4.47}, "level_above_valence_band_eV": {"HSE06": 4.02, "DD-r²SCAN": 4.3, "HISS": 4.5, "r²SCAN": 3.3}, "distance_between_the_minima_u½Å": {"HSE06": 2.53, "DD-r²SCAN": 2.81, "HISS": 2.78, "r²SCAN": 1.88}, "longest_move_of_an_atom_Å": {"HSE06": 0.18, "DD-r²SCAN": 0.21, "HISS": 0.21, "r²SCAN": 0.15}, "part_of_each_relaxation_energy_from_ions_beyond_the_cell_eV": 0.29, "states": [{"charge": 0, "net_spin_μB": 1, "structure_in_HSE06": "One N lies on a 4-fold site of O, with 1 W at 1.88 Å, 2 Zr at 2.17 to 2.29 Å, 1 Hf at 2.32 Å and 5 O at 2.50 to 2.75 Å. One W lies on a 7-fold site of Hf, with 1 N at 1.88 Å and 6 O at 1.98 to 2.56 Å. Those two atoms are 1.88 Å apart.", "relaxation_energy_eV": {"HSE06": 0.92, "DD-r²SCAN": 0.98, "HISS": 1.02, "r²SCAN": 0.82}, "phonon_energy_meV": {"HSE06": 31, "DD-r²SCAN": 29, "HISS": 31, "r²SCAN": 37}, "Huang_Rhys_factor": {"HSE06": 24.0, "DD-r²SCAN": 27.0, "HISS": 27.0, "r²SCAN": 18.0}}, {"charge": -1, "net_spin_μB": 2, "structure_in_HSE06": "One N lies on a 4-fold site of O, with 1 W at 2.05 Å, 2 Zr at 2.09 to 2.17 Å, 1 Hf at 2.19 Å and 5 O at 2.53 to 2.69 Å. One W lies on a 7-fold site of Hf, with 1 N at 2.05 Å and 6 O at 2.06 to 2.30 Å. Those two atoms are 2.05 Å apart.", "relaxation_energy_eV": {"HSE06": 1.0, "DD-r²SCAN": 1.08, "HISS": 1.15, "r²SCAN": 0.82}, "phonon_energy_meV": {"HSE06": 31, "DD-r²SCAN": 30, "HISS": 31, "r²SCAN": 36}, "Huang_Rhys_factor": {"HSE06": 26.0, "DD-r²SCAN": 30.0, "HISS": 31.0, "r²SCAN": 18.0}}], "electron_capture": {"reaction": "N_O–W_Hf(0) + e⁻ → N_O–W_Hf(-1)", "centre": "neutral", "energy_released_eV": {"HSE06": 1.6, "DD-r²SCAN": 2.03, "HISS": 1.99, "r²SCAN": 1.17}, "barrier_on_the_curves_eV": {"r²SCAN": 0.04}, "Marcus's_barrier_eV": {"HSE06": 0.11, "DD-r²SCAN": 0.24, "HISS": 0.19, "r²SCAN": 0.04}, "emitted_light_eV": {"HSE06": 0.61, "DD-r²SCAN": 0.95, "HISS": 0.84, "r²SCAN": 0.34}, "its_width_at_0_K_eV": {"DD-r²SCAN": 0.5, "HISS": 0.52}, "absorbed_light_that_frees_the_carrier_eV": {"HSE06": 2.52, "DD-r²SCAN": 3.01, "HISS": 3.02, "r²SCAN": 1.99}, "doubts_on_the_cross_section": "With the coupling at N_O–W_Hf(0) instead, HSE06 gives 2.4e-17 cm².", "direct_multiphonon_cross_section_at_300_K_cm²": {"HSE06": 1.2e-15, "DD-r²SCAN": 5.8e-17, "HISS": 2.5e-16, "r²SCAN": 3.4e-15}, "its_range_among_the_hybrids_in_decades": 1.3, "in_HSE06": {"coupling_eV_per_u½Å": 0.027, "coupling_taken_at": "N_O–W_Hf(-1)", "Sommerfeld_factor_at_300_K": 1.0, "coefficient_at_300_K_cm³_per_s": 1.1e-08, "cross_section_cm²": {"150 K": 9.5e-16, "450 K": 1.6e-15}, "its_activation_energy_near_300_K_eV": 0.02}}, "hole_capture": {"reaction": "N_O–W_Hf(-1) + h⁺ → N_O–W_Hf(0)", "centre": "attractive", "energy_released_eV": {"HSE06": 4.02, "DD-r²SCAN": 4.3, "HISS": 4.5, "r²SCAN": 3.3}, "barrier_on_the_curves_eV": {"HSE06": "over 2.5", "DD-r²SCAN": "over 2.5", "HISS": "over 2.5"}, "Marcus's_barrier_eV": {"HSE06": 2.44, "DD-r²SCAN": "over 2.5", "HISS": "over 2.5", "r²SCAN": 1.86}, "emitted_light_eV": {"HSE06": 3.1, "DD-r²SCAN": 3.32, "HISS": 3.48, "r²SCAN": 2.48}, "its_width_at_0_K_eV": {"HSE06": 0.47, "DD-r²SCAN": 0.46, "HISS": 0.47, "r²SCAN": 0.48}, "absorbed_light_that_frees_the_carrier_eV": {"HSE06": 5.01, "DD-r²SCAN": 5.38, "HISS": 5.65, "r²SCAN": 4.12}, "doubts_on_the_cross_section": "In HSE06 the capture releases over three times its relaxation energy, where one vibration gives far too little, and other routes usually take over. An attractive centre often captures much faster through its hydrogen-like states.", "direct_multiphonon_cross_section_at_300_K_cm²": {"HSE06": "under 1e-24", "DD-r²SCAN": "under 1e-24", "HISS": "under 1e-24", "r²SCAN": "under 1e-24"}, "in_HSE06": {"coupling_eV_per_u½Å": 0.0084, "coupling_taken_at": "N_O–W_Hf(0)", "Sommerfeld_factor_at_300_K": 9.0}}, "agreement_between_methods": {"the_level_lies": {"in the gap's upper half": "HSE06, DD-r²SCAN, HISS and r²SCAN"}, "the_lower_barrier_on_the_curves_is": {"the electron's": "HSE06, DD-r²SCAN, HISS and r²SCAN"}, "the_electron's_capture_is": {"inverted": "HSE06, DD-r²SCAN, HISS and r²SCAN"}, "the_hole's_capture_is": {"inverted": "HSE06, DD-r²SCAN, HISS and r²SCAN"}, "range_of_λ_among_the_hybrids_as_percent_of_its_mean": 12}, "atoms_in_HSE06": {"orbital_that_takes_the_carrier": "By Löwdin's projections at x = 0.5 and one k-point, which can make like atoms differ, it has 65% on W1 (mostly d) and 8% on N1 (mostly p), and 1% on the half of the atoms that is furthest from the defect.", "bonds_and_near_distances_that_change_most_Å_from_0_to_-1": ["O6–W1 2.555 → 2.303", "N1–W1 1.880 → 2.049", "Hf1–N1 2.321 → 2.192", "Zr2–N1 2.292 → 2.173", "Zr3–O3 2.386 → 2.269", "O1–Hf2 2.226 → 2.134"], "columns": "atom | place at x = 0, in Å from the defect's middle | move to x = 1, in Å | moments at x = 0 and 1, in μB | Bader charges likewise", "nearest_atoms": ["N1 | 0.40 -0.62 -0.59 | 0.13 -0.07 -0.08 | -0.01 0.06 | -1.58 -1.66", "W1 | -0.40 0.62 0.59 | -0.08 -0.03 -0.01 | 0.77 1.50 | 2.75 2.42", "O1 | -1.39 2.16 -0.16 | -0.05 0.10 -0.01 | 0.04 0.05 | -1.32 -1.34", "O2 | 0.02 1.62 2.26 | -0.01 0.02 0.02 | 0.01 0.03 | -1.31 -1.33", "O3 | -1.82 -0.34 1.73 | -0.09 0.00 0.08 | 0.03 0.04 | -1.34 -1.35", "O4 | 1.17 1.74 -0.20 | -0.01 -0.02 -0.01 | 0.04 0.04 | -1.33 -1.34", "Zr1 | -0.89 -1.71 -1.95 | 0.07 0.03 0.02 | 0.01 0.02 | 2.71 2.68", "O5 | 0.74 -0.71 1.88 | -0.05 -0.03 -0.02 | 0.02 0.03 | -1.34 -1.35", "Zr2 | 1.74 0.64 -1.95 | -0.02 -0.04 0.01 | 0.01 0.03 | 2.72 2.70", "Hf1 | 2.09 -1.71 0.56 | -0.02 0.03 -0.04 | 0.01 0.02 | 2.75 2.73", "O6 | -2.26 -0.47 -0.79 | 0.12 0.10 0.08 | 0.02 0.02 | -1.34 -1.35", "O7 | 0.73 -0.73 -3.23 | 0.00 0.01 -0.06 | 0.00 0.00 | -1.39 -1.39", "O8 | 3.13 -0.36 -0.71 | 0.06 0.02 -0.01 | 0.00 0.00 | -1.39 -1.39", "Hf2 | -3.17 3.29 0.58 | 0.01 0.01 -0.01 | 0.01 0.01 | 2.78 2.77", "Zr3 | -3.51 0.65 3.10 | 0.01 -0.01 0.00 | 0.00 0.01 | 2.74 2.73"]}, "curves_in_HSE06": {"columns": "x | Q in u½Å | the cell's energy in eV above its own minimum, of N_O–W_Hf(0) | of N_O–W_Hf(-1). Brackets mark a point that the curve leaves out, as one charge's electrons are changing their state there or before it, and a dash one that wasn't obtained.", "points": ["-1.66 | -4.19 | 2.617 | –", "-1.26 | -3.18 | 1.422 | –", "-0.86 | -2.19 | 0.628 | (2.228)", "-0.46 | -1.15 | 0.161 | 1.476", "0.00 | 0.00 | 0.000 | 0.712", "0.25 | 0.63 | 0.043 | 0.406", "0.50 | 1.27 | 0.166 | 0.183", "0.75 | 1.90 | 0.364 | 0.047", "1.00 | 2.53 | 0.633 | 0.000", "1.44 | 3.64 | 1.281 | 0.150", "1.87 | 4.72 | 2.163 | 0.617", "2.28 | 5.78 | 3.296 | 1.421", "2.70 | 6.83 | 4.752 | 2.629"]}, "host_crystal": {"primitive_cell_Å": ["0.0000 5.0511 0.0000", "-0.0077 0.0000 5.0781", "5.2654 0.0000 -0.0080"], "supercell_matrix": [[-2, 1, -1], [1, -2, -1], [-1, -2, 1]], "nearest_image_Å": 12.5, "means_over_directions_in_r²SCAN": {"optical_permittivity": 4.88, "static_permittivity": 23.6, "mean_longitudinal_optical_phonon_meV": 83}, "masses_of_one_band_and_valley_in_HSE06": {"electron": {"density_of_states": 1.8, "harmonic_mean": 1.8}, "hole": {"density_of_states": 2.5, "harmonic_mean": 1.7}}}, "notes_on_the_results": {"notes_with_values_in_HSE06_unless_they_name_another_method": ["This N_O–W_Hf(0) lies 0.08 eV above the lowest that was found at that charge, which lies on site 2 of O's 4 kinds (2 Hf and 1 Zr at a mean 2.11 Å in the crystal). The level between the two charges' lowest states, which needs a change of site, is at 4.10 eV from the valence band's edge."]}, "run_times": ["HSE06 relaxation and search for lower electronic states in our DFT code, 4 runs (144 atoms): 30 to 56 s each on one H100.", "HSE06 in our DFT code: both charges' relaxations, the points of both curves, and the searches for lower electronic states (144 atoms): 381 s on one H100.", "HSE06 relaxation of the perfect supercell, and band edges in the primitive cell, in our DFT code (144 atoms): 24 s on one H200.", "HSE06 electron–phonon couplings with the band edges in our DFT code (144 atoms): 207 s on one H100.", "DD-r²SCAN in our DFT code: both charges' relaxations, the points of both curves, and the searches for lower electronic states (144 atoms): 373 s on one H100.", "DD-r²SCAN relaxation of the perfect supercell, and band edges in the primitive cell, in our DFT code (144 atoms): 24 s on one H200.", "HISS in our DFT code: both charges' relaxations, the points of both curves, and the searches for lower electronic states (144 atoms): 393 s on one H100.", "HISS relaxation of the perfect supercell, and band edges in the primitive cell, in our DFT code (144 atoms): 34 s on one H200.", "r²SCAN in our DFT code: both charges' relaxations, the points of both curves, and the searches for lower electronic states (144 atoms): 1,618 s on 32 vCPUs (AMD EPYC 9755).", "r²SCAN relaxation of the perfect supercell, and band edges in the primitive cell, in our DFT code (144 atoms): 17 s on 32 vCPUs (AMD EPYC)."]}